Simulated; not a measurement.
{"formula": "Hf3Si2", "space_group": "P4/mbm", "property": "relaxed structure and ground state", "method": {"name": "PBE+D3", "program": "dft", "in_general": "The crystal is relaxed with density functional theory in a plane-wave PAW code, using PBE+D3, with spin. That is PBE, a GGA functional, with the D3(BJ) correction for dispersion forces. DFT starts from a learned potential's guess (PET-MAD or PET-OMat) where that lies near the starting structure, and from the starting structure too where the guess goes far. A few collinear magnetic orders are tried wherever a moment survives, and the relaxation keeps the starting symmetry unless such an order lowers it. All this is at 0 K, for perfectly ordered crystals, without zero-point energy, spin–orbit coupling or a Hubbard U."}, "values": {"volume_Å3_per_atom": 17.58, "density_g_per_cm3": 11.17, "formation_energy_eV_per_atom": -0.874, "band_gap_eV": 0.0, "magnetic_order": "none"}, "structure": {"cell": {"a": 6.976, "c": 3.613}, "sites": [["Hf", "2a", 0, 0, 0], ["Hf", "4h", 0.1739, 0.6739, 0.5], ["Si", "4g", 0.3765, 0.8765, 0]], "relaxed_in": "PBE+D3", "starting_structure": "a calculated one from the Materials Project", "before_relaxation": {"space_group": "P4/mbm", "cell": {"a": 6.99, "c": 3.663}, "sites": [["Hf", "2a", 0, 0, 0], ["Hf", "4h", 0.1732, 0.6732, 0.5], ["Si", "4g", 0.3764, 0.8764, 0]]}}, "notes_on_the_results": {"notes": ["Relaxed Hf₃Si₂: space group P4/mbm, 10 atoms in the primitive cell, 17.58 Å³ per atom, 11.17 g/cm³", "Neighbours: Hf1 has 4 Si at 2.76 Å and 10 Hf (8 at 3.15 and 2 at 3.61 Å). Hf2 has 6 Si (2 at 2.69 and 4 at 2.77 Å) and 11 Hf at 3.15 to 3.65 Å. Si has 1 Si at 2.44 Å and 8 Hf (2 at 2.69, 2 at 2.76 and 4 at 2.77 Å).", "Formation energy: −0.874 eV per atom, from hcp Hf (space group P6_3/mmc) and Si (space group Fd-3m).", "Magnetism: no moments. No lower state came from starting with parallel or opposed spins.", "Band gap (PBE+D3): none, so it is a metal. The density of states at the Fermi level, averaged over about 0.1 eV, is 0.70 per eV per atom."]}, "run_times": {"this_calculation": ["PBE+D3 single point, 12 runs: from 7 s to 29 s (both of those: 10 atoms, 180 k-points, spin-polarised, light settings) on 4 vCPUs (AMD EPYC), summing to 3.0 min.", "PBE+D3 single point (20 atoms, 96 k-points, spin-polarised, light settings): 11 s on 16 vCPUs (AMD EPYC).", "PBE+D3 relaxation (10 atoms, 216 k-points, 6 steps): 15 s on 4 vCPUs (AMD EPYC).", "PBE+D3 single point with band energies (10 atoms, 252 k-points, bands at 138 k-points): 22 s on 4 vCPUs (AMD EPYC).", "s-dftd3, D3 dispersion energies at several volumes (10 atoms): 1 s on 4 vCPUs (Intel Xeon).", "Together these used 17 vCPU-minutes."]}}